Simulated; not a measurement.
{"material": "amorphous Si₆₇B₃₃ oxynitride with 18% N", "nominal_atomic_percent": {"B": 12.3, "N": 11.29, "O": 51.44, "Si": 24.97}, "how_its_cells_were_made": "The learned potential PET-MAD-S 1.6 cooled 6 melts of about 102 atoms (starting temperature 4300 to 4500 K) at 120 K/ps, with its pressure corrected to DFT's, to 45% of their starting temperature, and then to 300 K in a few ps. VASP, in r²SCAN+rVV10 without spin, then relaxed each glass's atoms and volume at 0 K. Springs kept the hot anions from pairing. So fast a quench leaves more disorder than a real glass has, and the composition may really crystallise or unmix.", "caution": "Some of these results are doubtful; see the notes after them.", "cell": "Number 6 of 6. One cell's values scatter about the glass's.", "atoms_in_the_cell": {"B": 12, "N": 12, "O": 52, "Si": 26}, "structure": {"method": "A learned potential's quench, last relaxed in r²SCAN+rVV10 by our DFT code.", "cubic_cell_side_angstrom": 11.161, "positions_angstrom": {"B": [[5.08, 4.11, 5.8], [9.57, 2.98, 1.95], [1.48, 11.04, 6.53], [4.69, 1.81, 5.13], [4.45, 4.14, 8.3], [8.87, 3.95, 10.91], [8.81, 8.65, 2.74], [6.66, 4.68, 0.26], [2.62, 3.44, 2.87], [1.47, 4.07, 5.3], [0.86, 8.63, 6.04], [4.31, 4.24, 1.29]], "N": [[8.45, 8.02, 7.5], [10.45, 5.43, 4.23], [1.67, 4.08, 3.83], [5.61, 4.63, 0.97], [1.06, 9.73, 7.0], [8.46, 6.97, 5.3], [2.88, 6.73, 11.14], [1.44, 8.63, 0.59], [0.25, 3.39, 5.87], [4.34, 3.03, 5.47], [4.99, 0.55, 4.9], [3.35, 4.89, 8.85]], "O": [[1.05, 0.17, 1.2], [10.02, 5.53, 6.97], [10.2, 9.77, 0.57], [4.77, 0.51, 9.01], [7.76, 4.76, 10.68], [10.68, 3.74, 2.11], [8.19, 8.96, 10.17], [0.62, 3.06, 8.52], [5.91, 7.46, 6.67], [9.66, 1.91, 7.45], [9.92, 3.97, 10.08], [9.25, 7.35, 2.68], [7.02, 1.35, 7.62], [6.71, 1.86, 10.18], [4.17, 9.49, 6.32], [8.02, 9.07, 1.7], [0.8, 5.96, 1.88], [1.6, 8.4, 4.92], [3.36, 4.08, 0.27], [1.13, 4.91, 10.3], [2.14, 4.93, 6.17], [3.55, 9.7, 3.76], [1.83, 8.18, 9.05], [3.14, 0.98, 11.08], [0.87, 10.46, 9.86], [8.66, 3.82, 5.53], [2.71, 7.43, 2.66], [2.22, 2.33, 2.15], [9.12, 9.44, 3.83], [3.34, 7.13, 7.23], [3.66, 9.53, 10.33], [0.92, 0.97, 7.12], [8.77, 10.67, 8.29], [5.51, 11.0, 0.24], [6.62, 1.76, 1.65], [10.46, 8.69, 8.91], [7.4, 0.14, 3.49], [4.62, 4.82, 7.02], [8.81, 3.14, 0.83], [4.05, 7.35, 4.8], [5.18, 3.09, 8.58], [11.0, 7.77, 6.29], [7.05, 9.35, 5.37], [8.68, 0.2, 5.77], [6.88, 2.71, 3.99], [6.18, 4.76, 5.35], [7.91, 5.14, 3.37], [9.1, 2.06, 2.84], [0.84, 2.4, 11.04], [2.37, 0.06, 5.53], [8.14, 0.12, 0.28], [3.83, 4.02, 2.56]], "Si": [[0.33, 3.54, 10.02], [2.58, 8.31, 10.48], [4.41, 7.91, 6.27], [6.73, 0.89, 0.31], [8.52, 0.76, 7.28], [7.41, 4.11, 4.54], [9.6, 7.06, 6.62], [5.92, 1.65, 8.78], [7.35, 7.97, 6.17], [2.94, 8.23, 4.0], [3.82, 10.59, 5.12], [8.05, 10.39, 4.63], [9.0, 6.27, 3.85], [7.51, 1.64, 2.98], [8.91, 9.11, 8.71], [0.07, 2.31, 7.21], [4.2, 11.06, 10.45], [0.58, 10.07, 0.3], [0.35, 4.83, 3.01], [3.11, 5.55, 7.28], [0.75, 9.34, 8.65], [1.86, 1.52, 0.79], [8.61, 9.74, 0.36], [1.83, 7.13, 1.36], [2.73, 5.18, 10.44], [10.13, 4.5, 5.68]]}}, "density": {"method": "The volume that VASP's r²SCAN+rVV10 gave after the learned potential's quench.", "known_error": "It was 4% from the measured density (root mean square) in 45 oxide glasses and dense films.", "g_per_cm3": 2.22}, "thermal_conductivity": {"method": "Calculated by the harmonic theory of Allen and Feldman, in r²SCAN+rVV10 without spin, by our plane-wave PAW DFT code. That relaxed the cell's atoms again at its volume, to 0.003 eV/Å, and found its force constants by perturbation theory, at 500 eV and Γ. They were interpolated to 4×4×4 wavevectors, with the long-ranged forces of the Born charges. A mode's diffusivity sums its couplings to the others by the heat flux, and we gave that sum's delta function a Gaussian's standard deviation of 1.7 meV, which is four spacings of the lower half of the modes. The modes have Bose–Einstein statistics, and the structure is frozen at every temperature. Anharmonicity, the long free paths of sound waves, any electrons' heat and a film's interfaces are left out.", "known_error": "It usually reads low, and it failed its check on films. For about 55 bulk oxide glasses at room temperature, it gave a median 0.8 of the measured value, and 0.65 to 1.1 for eight in ten. About a quarter of those were measured as diffusivities, which we multiplied by our own heat capacities. For 19 oxide and nitride films the median was 0.8 too, but that range was 0.5 to 1.6, and it predicted the changes between one laboratory's films no better than assuming none. In–Zn and In–Ga–Zn oxides read 0.45 to 0.75, and no oxide of Hf or Zr could be checked. Other temperatures are nearly unchecked, and the cold values can be much lower still, as Si₃N₄'s was at 100 K.", "at_300_k_w_per_m_k": 0.868, "along_x_y_and_z_at_300_k_w_per_m_k": [0.884, 0.892, 0.828], "by_temperature_w_per_m_k": {"100 K": 0.405, "150 K": 0.575, "200 K": 0.7, "250 K": 0.795, "300 K": 0.868, "400 K": 0.972, "500 K": 1.04, "600 K": 1.08}}, "dielectric_response": {"method": "Perturbation theory in r²SCAN+rVV10 by our DFT code, on a shifted 2×2×2 mesh, with the ions' part from the harmonic modes at Γ. One soft mode can dominate that part in a cell.", "known_error": "These weren't themselves checked against measurements. In 356 oxide cells both constants were a median 2% above those of a method in VASP, whose static constant erred by about 25% against measured oxides. That one was 1.6 to 1.8 times too high for five of nine films with much La or Zr, and only 0.4 to 0.6 of the four highest measured constants, those of Nb₂O₅, SrTa₂O₆, LaLuO₃ and a bismuth borate.", "electronic_dielectric_constant": 2.39, "static_dielectric_constant": 4.23, "mean_born_charges_e": {"B": 2.18, "N": -1.95, "O": -1.66, "Si": 3.22}}, "notes_on_the_results": {"caution": ["In this cell, as last relaxed in r²SCAN+rVV10 by our DFT code, boron has only two neighbours within 2 Å at 2 of 12 sites. The learned potential's fast quench often leaves such atoms, which a real glass needn't have. In r²SCAN+rVV10, cells with them typically have a harmonic mode at 1,800 to 2,100 cm⁻¹, which cells without them lack."]}, "run_times": ["r²SCAN+rVV10 relaxation, perturbation theory with a field and Allen–Feldman sums in our DFT code (102 atoms): 400 s on 16 vCPUs (AMD EPYC)."]}